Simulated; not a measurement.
{"molecule": "AlMe(acac)", "what": "The cross section and rate for the ionisation of (acetylacetonato)(methyl)aluminium by electrons, with its polarisability, in the gas", "formula": "C6H10AlO2", "ligands": {"Me": "methyl", "acac": "acetylacetonato"}, "about": "Each species is calculated as one molecule in vacuum, in its lowest form found. Molecules are chosen to fill series, and some have never been made.", "series": ["The ions of MMe(acac), in the gas", "The ions of AlMeX, in the gas", "The ions of AlMeₙ(acac), in the gas", "The ions of AlMe₂₋ₙ(acac)ₙ, in the gas"], "method": {"structure": "The lowest form found of the neutral, a doublet, from starts that the learned potential OrbMol-v2 proposed. It was relaxed in ωB97X-D3(BJ), in PySCF.", "cross_section": "The binary-encounter-Bethe (BEB) model of Kim and Rudd (Phys. Rev. A 50, 3954), a formula with no fitted constant, on the binding and kinetic energies of Hartree–Fock orbitals from PySCF 2.15.1. Those are in def2-TZVP. The level with the largest share (97%) of the orbital that ωB97X-D3(BJ)'s ion lacks is moved to ωB97M-V's vertical ionisation energy, as is any that lies above that, and the others keep Hartree–Fock's energies, which are often too deep. The rates depend strongly on those levels, so they're rougher than the peak. It's the total over all the ions that a collision gives, but leaves out excitation followed by autoionisation. Orbitals of like energies are listed together. Atoms beyond Ne have that basis uncontracted, and SBKJC core potentials, after Huo and Kim (Chem. Phys. Lett. 319, 576). Ionisation from those cores is left out.", "on_G₀W₀'s_levels": "The same sum, on ωB97X-D3(BJ)'s orbitals in that basis, with their binding energies from PySCF's G₀W₀ (density-fitted, by analytic continuation), and with no level moved. Each estimates a band of the photoelectron spectrum, without spin–orbit coupling, though beyond about 20 eV a real band often breaks up into satellites. Levels that DFT puts deeper than 40 eV only keep DFT's energies, and are marked so. A level's make-up is Löwdin's, in the free atoms' orbitals. Each spin has levels of its own, which only roughly stand for the ion's multiplets.", "dipole_and_polarisability": "ωB97M-V without its VV10 term, in PySCF, with all electrons in x2c-TZVPPall and diffuse functions. The polarisability is the electronic part alone, from the dipole in small static fields."}, "checks_against_measurements": ["On 13 measured peak cross sections of main-group molecules (etchants, CO2 and halides of Si, Ga, Ge and Sn), BEB on Hartree–Fock's levels is off by a mean of 1.54 Å² (20.6%), and it misses the limits that were set beforehand (20% in values, 50% in their differences, and 85% of those with the right sign). Its mean signed error is -9.8%, and its largest is 3.71 Å². Its differences between related molecules are 38% off, and 10 of the 11 that are clearly not zero have the right sign. On those 13, BEB on G₀W₀'s levels is off by 22.7%, and misses the limits too. On 7 more (alcohols, oxides of nitrogen and C2H2), which are too few to judge, the two are off by 12.5% and 20.6%, or 16.1% and 19.5% with a rough value for SiMe4.", "The rates, and the cross sections away from the peak, aren't checked.", "On 240 measured photoelectron bands up to 20 eV, of 50 small closed-shell molecules with no metal (matched in order), G₀W₀ is off by a mean of 0.24 eV (1.6%) and at most 1.0 eV, which passes the limit of 3% that was set beforehand. On 58 measured first bands of closed shells, many with heavy atoms, G₀W₀ is off by a mean of 0.15 eV (1.3%) and at most 0.5 eV, which passes the limit of 3% that was set beforehand. Radicals' aren't checked.", "On 16 measured polarisabilities (of hydrides, halides, three metallocenes and OsO4), ωB97M-V is off by a mean of 0.31 Å³ (3.6%), which passes the limit of 6% that was set beforehand, as do its trends. It had no case like this one, so this counts as unchecked."], "vertical_ionisation_energy_eV": {"ωB97M-V": 5.91, "PBE0-D3(BJ)": 6.13, "r²SCAN-D4": 6.17, "B2GP-PLYP-D3(BJ)": 6.05, "CCSD(T)": 6.09}, "Hartree–Fock_orbitals_[binding_eV,kinetic_eV,electrons]": [[6.7, 16.8, 1, "moved to the ionisation energy"], [9.9, 35.9, 2], [10.7, 26.2, 1], [11.4, 26.6, 1], [12.5, 59.1, 2], [13.7, 26.1, 4], [14.2, 51.3, 2], [14.5, 46.8, 2], [15.0, 37.3, 2], [15.3, 33.0, 2], [15.8, 29.1, 2], [16.3, 40.3, 2], [16.7, 32.0, 2], [17.0, 46.1, 2], [17.4, 33.5, 2], [18.8, 37.9, 2], [19.4, 48.8, 2], [21.3, 50.1, 2], [22.6, 47.6, 2], [24.0, 31.8, 2], [26.7, 37.7, 2], [28.2, 40.4, 2], [29.6, 44.8, 2], [38.3, 69.9, 4], [306.7, 435.9, 12], [559.8, 794.3, 4]], "BEB_cross_section_Å²": {"8 eV": 0.725, "10 eV": 1.31, "12 eV": 2.1, "15 eV": 3.61, "20 eV": 7.34, "30 eV": 13.2, "50 eV": 18.3, "70 eV": 19.4, "100 eV": 19.0, "200 eV": 15.2, "500 eV": 8.99, "1000 eV": 5.47}, "its_peak": {"eV": 76, "Å²": 19.5}, "BEB_rate_coefficient_for_Maxwellian_electrons_m³_per_s": {"kT = 2 eV": {"value": 1.7e-15, "with_the_methods'_highest_and_lowest_ionisation_energies": [1.5e-15, 1.7e-15]}, "kT = 3 eV": {"value": 7.5e-15, "with_the_methods'_highest_and_lowest_ionisation_energies": [6.7e-15, 7.5e-15]}, "kT = 5 eV": {"value": 3.3e-14, "with_the_methods'_highest_and_lowest_ionisation_energies": [3.1e-14, 3.3e-14]}, "kT = 10 eV": {"value": 1.4e-13, "with_the_methods'_highest_and_lowest_ionisation_energies": [1.4e-13, 1.4e-13]}}, "on_G₀W₀'s_levels": {"G₀W₀_levels_[binding_eV,kinetic_eV,electrons,make-up]": [[6.4, 18.4, 1, "45% Al 3p, 29% Al 3s"], [9.5, 40.0, 2, "62% C 2p, 29% O 2p"], [10.2, 28.2, 1, "70% C 2p"], [10.6, 28.7, 1, "67% C 2p"], [10.8, 62.6, 2, "66% O 2p, 29% C 2p"], [12.4, 53.5, 2, "60% O 2p, 23% C 2p"], [13.1, 27.7, 4, "56% C 2p, 36% H 1s"], [13.1, 46.2, 2, "51% O 2p, 32% C 2p"], [13.8, 37.2, 2, "43% C 2p, 30% O 2p"], [14.2, 34.9, 2, "57% C 2p, 31% H 1s"], [14.9, 29.6, 2, "56% C 2p, 36% H 1s"], [14.9, 41.0, 2, "52% C 2p, 20% H 1s"], [15.3, 44.7, 2, "53% C 2p, 31% O 2p"], [15.5, 31.7, 2, "56% C 2p, 22% H 1s"], [15.9, 32.6, 2, "58% C 2p, 26% O 2p"], [16.9, 36.5, 2, "53% C 2p, 20% O 2p"], [17.4, 49.3, 2, "43% O 2p, 40% C 2p"], [18.9, 50.3, 2, "47% O 2p"], [20.0, 48.0, 2, "36% C 2p, 27% C 2s"], [21.2, 32.6, 2, "50% C 2s, 38% H 1s"], [23.2, 38.7, 2, "43% C 2s, 31% C 2p"], [24.5, 41.5, 2, "48% C 2s, 22% C 2p"], [25.3, 45.8, 2, "54% C 2s, 21% C 2p"], [32.3, 70.3, 4, "57% O 2s"], [280.5, 435.5, 12, "99% C 1s", "DFT's"], [523.4, 793.8, 4, "100% O 1s", "DFT's"]], "BEB_cross_section_Å²": {"8 eV": 0.436, "10 eV": 0.993, "12 eV": 1.93, "15 eV": 3.95, "20 eV": 8.55, "30 eV": 15.3, "50 eV": 20.8, "70 eV": 22.0, "100 eV": 21.3, "200 eV": 16.9, "500 eV": 9.97, "1000 eV": 6.05}, "its_peak": {"eV": 74, "Å²": 22.0}, "BEB_rate_coefficient_for_Maxwellian_electrons_m³_per_s": {"kT = 2 eV": 1.3e-15, "kT = 3 eV": 7e-15, "kT = 5 eV": 3.5e-14, "kT = 10 eV": 1.6e-13}, "agreement": "Its first level, at 6.41 eV, is 8% above ωB97M-V's vertical ionisation energy. Its peak is 13% above that on Hartree–Fock's levels, and its rate at kT = 3 eV is 6% below theirs."}, "in_ωB97M-V": {"dipole_moment_D": 4.83, "mean_polarisability_Å³": 18.7}, "atoms_in_ωB97X-D3(BJ)_Å": "Al 0.000 0.000 0.000; C 0.292 -0.916 1.715; H -0.243 -0.417 2.540; H -0.057 -1.962 1.683; H 1.367 -0.928 1.969; C 2.861 -0.964 -2.870; C 2.127 -0.132 -1.855; O 1.174 -0.726 -1.242; C 2.499 1.202 -1.622; C 1.869 2.013 -0.664; C 2.336 3.423 -0.429; O 0.889 1.629 0.063; H 3.673 -0.411 -3.359; H 3.268 -1.857 -2.370; H 2.143 -1.315 -3.627; H 3.326 1.620 -2.195; H 1.494 4.109 -0.607; H 3.180 3.698 -1.073; H 2.625 3.530 0.628", "run_times": ["ωB97X-D3(BJ) relaxations of a neutral species, with its vibrations, and its single points in four functionals and with spin–orbit coupling, and its ions at that structure, its Hartree–Fock orbitals and its dipole in small fields, in PySCF (19 atoms): 1,382 s on 8 vCPUs (AMD EPYC).", "ωB97X-D3(BJ) single points of a neutral and its cation, with the neutral's Hartree–Fock orbitals and G0W0 levels, in PySCF (19 atoms): 284 s on 8 vCPUs (AMD EPYC)."]}